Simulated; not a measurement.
{"material": "Nb₆C₅ on β-Ga₂O₃(100)", "family": "contacts to zinc oxide and gallium oxide", "design": {"semiconductor": "beta-Ga2O3", "face": "(100)", "contact": "Nb6C5"}, "name": "Nb₆C₅ on β-Ga₂O₃(100)", "semiconductor": "beta-Ga2O3", "semiconductor_face": "(100)", "contact": "Nb6C5", "contact_structure": "relaxed from COD 1536531", "contact_space_group": "C2/m", "spin": "none, so any magnetic order is left out", "terminating_element": null, "segregated_element": null, "method": "Periodic cells of alternating semiconductor and contact, each with two interfaces and its own orientation of the contact, which takes the strain. The learned potential PET-MAD chose each cell's endings and arrangement. The DFT code then relaxed all but the semiconductor's middle in r²SCAN (PAW, 480 eV). A barrier joins r²SCAN's Fermi level to the bulk's HSE06 band edges through the electrostatic potential in that middle. It and the interface energy are means of the cell's two interfaces. The interface energy is against the bulk semiconductor and the strained contact, whose strain energy is the learned potential's, at the chemical potentials given, which are in the middle of any range that is left free, and against the pure element for any added atoms. That with no reservoir has each cell at the potentials that favour it least, of those that the two crystals allow. A relaxation has settled once its forces are under 0.12 eV/Å and the next step promises under 0.03 eV, or once they are under 0.35 eV/Å and two steps have gained under 0.03 eV.", "check_against_measurements": {"summary": "This method failed its comparison with measurements on such contacts. Against published electron barriers of 28 contacts on ZnO and β-Ga₂O₃, it was 0.57 eV off (root mean square), and 0.28 eV too low on average. The difference between two contacts was 0.75 eV off, which is worse than the 0.25 eV of predicting none, as it makes barriers vary with the metal far more than measured ones do. Compounds and interface energies are unchecked. That comparison came before the search was made to favour stoichiometric faces, and a rerun of most of its cases was still worse than predicting none. The calculated gaps of ZnO and β-Ga₂O₃ are only 2.50 and 4.19 eV, against a measured 3.35 (as quoted in Allen's thesis, University of Canterbury, 2008) and 4.88 (as quoted by Mock et al., Physical Review B 96, 245205, 2017), so hole barriers are probably too low. So these values are this method's, and aren't known to be a real contact's.", "properties": {}}, "notes": ["every interface is clean and at 0 K; the search lets the outer 3 to 4 Å of each crystal mix, which for a reactive metal can take up most or all of the contact, as that may be only 11 Å thick", "the search is short and can miss the lowest arrangement, and the barriers have no image lowering or band bending", "the k-mesh is shifted to leave out the zone's centre, so states at a band's very edge aren't sampled; a negative barrier means that the Fermi level lies in the band, and its size is rough", "in choosing the cells, any more or less O than a stoichiometric face has was priced at whichever end of the semiconductor's range of chemical potentials favours it least"], "caution": "Some of these results are doubtful; see the notes after them.", "electron_barrier_eV": 0.2, "hole_barrier_eV": 3.99, "hse06_band_gap_eV": 4.19, "interface_energy_J_per_m2": 0.53, "interface_energy_with_no_reservoir_J_per_m2": 1.89, "values_are": "means over the cells", "cells_without_a_result": 0, "barrier_standard_error_eV": 0.18, "barrier_standard_error_is": "from the difference between a cell's two interfaces", "chemical_potentials_against_the_elements_eV": {"Ga": -2.61, "O": -1.74, "Nb": -0.69, "C": -0.83}, "cells": [{"contact_face": "(001)", "contact_strains_percent": [5.8, -4.0], "area_angstrom2": 52.9, "formula": "C26Ga54Nb38O84", "electron_barrier_eV": 0.07, "hole_barrier_eV": 4.12, "interface_energy_J_per_m2": 0.48, "k_mesh": [6, 4, 1], "largest_force_eV_per_angstrom": 0.096, "relaxation_settled": true, "thickest_mixed_layer_angstrom": 1.3, "contact_atoms": 64, "contact_atoms_over_3.6_angstrom_from_the_semiconductors": 32, "structure_from_the_learned_potential": {"lattice_angstrom": [[0.0, 5.808, 0.0], [-9.115, 0.0, 0.0], [1.533, 0.022, 43.604]], "species": ["Nb", "Nb", "Nb", "Nb", "Nb", "Nb", "C", "C", "C", "C", "C", "C", "Nb", "Nb", "Nb", "Nb", "Nb", "Nb", "O", "O", "O", "Ga", "Ga", "Nb", "Ga", "O", "O", "O", "O", "O", "O", "O", "Ga", "O", "O", "Ga", "Ga", "Ga", "Ga", "Ga", "O", "O", "O", "O", "O", "O", "Ga", "Ga", "Ga", "Ga", "Ga", "Ga", "O", "O", "O", "O", "O", "O", "O", "O", "O", "O", "O", "O", "Ga", "Ga", "Ga", "Ga", "Ga", "Ga", "O", "O", "O", "O", "O", "O", "Ga", "Ga", "Ga", "Ga", "Ga", "Ga", "O", "O", "O", "O", "O", "O", "O", "O", "O", "O", "O", "O", "Ga", "Ga", "Ga", "Ga", "Ga", "Ga", "O", "O", "O", "O", "O", "O", "Ga", "Ga", "Ga", "Ga", "Ga", "Ga", "O", "O", "O", "O", "O", "O", "O", "O", "O", "O", "O", "O", "Ga", "Ga", "Ga", "Ga", "Ga", "Ga", "O", "O", "O", "O", "O", "O", "Ga", "Ga", "Ga", "Ga", "Ga", "O", "Ga", "O", "O", "O", "O", "O", "O", "O", "O", "Ga", "Nb", "Ga", "Ga", "O", "O", "O", "Nb", "Nb", "Nb", "Nb", "Nb", "Nb", "C", "C", "C", "C", "C", "C", "Nb", "Nb", "Nb", "Nb", "Nb", "Nb", "C", "C", "C", "C", "Nb", "Nb", "Nb", "Nb", "Nb", "Nb", "C", "C", "C", "C", "C", "C", "Nb", "Nb", "Nb", "Nb", "Nb", "Nb", "C", "C", "C", "C"], "cartesian_positions_angstrom": [[-6.032, 4.962, -17.929], [-1.456, 2.058, -17.919], [-0.065, 4.96, -17.914], [-3.063, 5.18, -17.895], [-4.65, 2.057, -17.873], [-7.604, 2.252, -17.85], [-0.003, 1.168, -16.691], [-1.518, 4.036, -16.683], [-3.062, 1.179, -16.672], [-4.59, 4.039, -16.655], [-6.093, 1.173, -16.624], [-7.605, 4.027, -16.601], [-3.004, 3.066, -15.502], [-1.528, 0.226, -15.5], [-7.595, 0.218, -15.456], [-4.59, 0.206, -15.396], [-0.058, 3.049, -15.366], [-6.085, 3.197, -15.342], [-6.096, 5.009, -14.381], [-3.06, 4.892, -14.345], [-0.012, 4.928, -14.332], [-4.531, 1.742, -13.186], [-7.605, 1.718, -13.19], [-1.544, 4.459, -13.174], [-1.538, 1.386, -12.978], [-6.078, 2.807, -12.883], [-0.162, 2.817, -12.858], [-2.893, 2.82, -12.78], [-7.655, 1.561, -11.159], [-4.52, 1.573, -11.138], [-1.506, 4.311, -11.033], [-7.63, 4.225, -10.963], [-6.073, 3.095, -10.932], [-4.524, 4.235, -10.954], [-1.506, 1.631, -10.945], [-9.072, 2.949, -10.792], [-3.085, 2.95, -10.781], [-7.595, 0.027, -10.064], [-4.559, 0.034, -10.055], [-1.512, 0.052, -9.944], [-6.08, 0.083, -9.05], [-3.058, 0.069, -9.006], [-9.085, 0.066, -9.001], [-6.079, 2.87, -8.999], [-0.008, 2.894, -8.912], [-3.028, 2.895, -8.908], [-7.572, 2.924, -7.885], [-4.583, 2.925, -7.886], [-1.516, 2.922, -7.825], [-6.078, 5.76, -7.056], [-3.052, 5.749, -7.035], [-9.099, 5.748, -7.032], [-4.571, 4.542, -7.047], [-7.581, 4.538, -7.04], [-1.518, 4.555, -7.032], [-4.565, 1.348, -6.915], [-7.586, 1.348, -6.912], [-1.518, 1.333, -6.901], [-3.044, 0.148, -5.08], [0.006, 0.149, -5.078], [-6.075, 0.149, -5.082], [-3.038, 2.77, -4.931], [0.0, 2.77, -4.931], [-6.076, 2.77, -4.931], [-1.519, 1.561, -4.864], [-7.596, 1.561, -4.864], [-4.557, 1.561, -4.864], [-3.038, 4.38, -4.054], [0.0, 4.38, -4.054], [-6.076, 4.38, -4.054], [-1.519, 4.423, -3.02], [-7.596, 4.423, -3.02], [-4.557, 4.423, -3.02], [-1.519, 1.426, -2.931], [-7.596, 1.426, -2.931], [-4.557, 1.426, -2.931], [0.0, 1.469, -1.897], [-6.076, 1.469, -1.897], [-3.038, 1.469, -1.897], [-1.519, 4.288, -1.087], [-7.596, 4.288, -1.087], [-4.557, 4.288, -1.087], [0.0, 3.079, -1.02], [-6.076, 3.079, -1.02], [-3.038, 3.079, -1.02], [0.0, 5.69, -0.913], [-6.076, 5.69, -0.913], [-3.038, 5.69, -0.913], [-1.519, 4.504, 0.913], [-7.596, 4.504, 0.913], [-4.557, 4.504, 0.913], [-1.519, 1.308, 1.02], [-7.596, 1.308, 1.02], [-4.557, 1.308, 1.02], [0.0, 0.099, 1.087], [-6.076, 0.099, 1.087], [-3.038, 0.099, 1.087], [-1.519, 2.918, 1.897], [-7.596, 2.918, 1.897], [-4.557, 2.918, 1.897], [0.0, 2.961, 2.931], [-6.076, 2.961, 2.931], [-3.038, 2.961, 2.931], [0.0, 5.772, 3.02], [-6.076, 5.772, 3.02], [-3.038, 5.772, 3.02], [-7.596, 0.006, 4.054], [-4.557, 0.006, 4.054], [-1.519, 0.006, 4.054], [0.0, 2.826, 4.864], [-6.076, 2.826, 4.864], [-3.038, 2.826, 4.864], [-7.596, 1.616, 4.931], [-4.557, 1.616, 4.931], [-1.519, 1.616, 4.931], [-7.602, 4.238, 5.08], [-4.55, 4.238, 5.08], [-1.519, 4.238, 5.083], [-6.076, 3.053, 6.901], [-0.008, 3.04, 6.917], [-3.03, 3.039, 6.916], [-6.077, 5.642, 7.029], [-3.025, 5.654, 7.051], [-0.015, 5.654, 7.051], [-4.546, 4.449, 7.032], [-7.609, 4.449, 7.032], [-1.52, 4.435, 7.055], [-6.075, 1.465, 7.826], [-3.013, 1.464, 7.888], [-0.022, 1.464, 7.888], [-7.585, 1.49, 8.912], [-4.566, 1.49, 8.912], [-1.518, 1.516, 9.003], [-4.54, 4.316, 9.002], [-7.614, 4.317, 9.002], [-1.519, 4.303, 9.052], [-6.077, 4.33, 9.954], [-3.043, 4.358, 10.054], [-9.111, 4.36, 10.054], [-7.637, 1.441, 10.791], [-4.515, 1.44, 10.791], [-6.076, 2.742, 10.95], [-1.52, 1.276, 10.93], [-3.08, 0.153, 10.962], [-9.073, 0.156, 10.962], [-6.077, 0.081, 11.035], [-3.102, 2.822, 11.138], [-9.047, 2.826, 11.14], [-4.711, 1.575, 12.852], [-7.443, 1.575, 12.854], [-1.52, 1.595, 12.856], [-6.075, 3.013, 12.997], [-6.075, 5.726, 13.172], [-0.002, 2.687, 13.163], [-3.037, 2.684, 13.164], [-4.549, 5.278, 14.334], [-7.6, 5.276, 14.335], [-1.518, 5.232, 14.382], [-3.022, 4.199, 15.382], [-0.013, 4.199, 15.384], [-7.545, 1.345, 15.371], [-4.603, 1.348, 15.372], [-1.516, 1.216, 15.427], [-6.076, 4.169, 15.562], [-1.519, 3.216, 16.596], [-6.076, 0.379, 16.638], [-3.039, 0.371, 16.644], [-9.112, 0.37, 16.645], [-7.602, 3.234, 16.683], [-4.552, 3.234, 16.685], [-3.096, 2.345, 17.865], [-9.056, 2.344, 17.866], [-1.52, 5.018, 17.882], [-6.077, 2.151, 17.892], [-4.483, 5.25, 17.9], [-7.67, 5.25, 17.901], [-7.627, 1.267, 19.219], [-3.059, 4.174, 19.215], [-4.527, 1.268, 19.22], [-9.096, 4.174, 19.215], [-3.117, 0.203, 20.522], [-7.679, 3.105, 20.512], [-9.039, 0.204, 20.52], [-4.477, 3.105, 20.514], [-1.522, 3.325, 20.602], [-6.078, 0.419, 20.606], [-9.116, 2.207, 21.795], [-4.558, 5.116, 21.796], [-1.52, 5.112, 21.799], [-6.077, 2.211, 21.797], [-3.039, 2.209, 21.8], [-7.596, 5.114, 21.797], [-1.523, 1.093, 22.991], [-6.079, 4.004, 22.991], [-9.039, 4.215, 23.071], [-4.48, 1.322, 23.085], [-3.119, 4.217, 23.071], [-7.675, 1.318, 23.072], [-7.614, 3.149, 24.372], [-3.067, 0.246, 24.375], [-4.536, 3.153, 24.38], [-9.089, 0.238, 24.373]]}, "structure_relaxed_in_r2scan": {"lattice_angstrom": [[0.0, 5.808, 0.0], [-9.115, 0.0, 0.0], [1.547, 0.1, 43.716]], "species": ["Nb", "Nb", "Nb", "Nb", "Nb", "Nb", "C", "C", "C", "C", "C", "C", "Nb", "Nb", "Nb", "Nb", "Nb", "Nb", "O", "O", "O", "Ga", "Ga", "Nb", "Ga", "O", "O", "O", "O", "O", "O", "O", "Ga", "O", "O", "Ga", "Ga", "Ga", "Ga", "Ga", "O", "O", "O", "O", "O", "O", "Ga", "Ga", "Ga", "Ga", "Ga", "Ga", "O", "O", "O", "O", "O", "O", "O", "O", "O", "O", "O", "O", "Ga", "Ga", "Ga", "Ga", "Ga", "Ga", "O", "O", "O", "O", "O", "O", "Ga", "Ga", "Ga", "Ga", "Ga", "Ga", "O", "O", "O", "O", "O", "O", "O", "O", "O", "O", "O", "O", "Ga", "Ga", "Ga", "Ga", "Ga", "Ga", "O", "O", "O", "O", "O", "O", "Ga", "Ga", "Ga", "Ga", "Ga", "Ga", "O", "O", "O", "O", "O", "O", "O", "O", "O", "O", "O", "O", "Ga", "Ga", "Ga", "Ga", "Ga", "Ga", "O", "O", "O", "O", "O", "O", "Ga", "Ga", "Ga", "Ga", "Ga", "O", "Ga", "O", "O", "O", "O", "O", "O", "O", "O", "Ga", "Nb", "Ga", "Ga", "O", "O", "O", "Nb", "Nb", "Nb", "Nb", "Nb", "Nb", "C", "C", "C", "C", "C", "C", "Nb", "Nb", "Nb", "Nb", "Nb", "Nb", "C", "C", "C", "C", "Nb", "Nb", "Nb", "Nb", "Nb", "Nb", "C", "C", "C", "C", "C", "C", "Nb", "Nb", "Nb", "Nb", "Nb", "Nb", "C", "C", "C", "C"], "cartesian_positions_angstrom": [[-6.032, 4.92, -17.994], [-1.429, 1.985, -17.992], [-0.07, 4.919, -17.986], [-3.076, 5.188, -17.97], [-4.699, 2.005, -17.963], [-7.602, 2.214, -17.961], [0.009, 1.092, -16.787], [-1.525, 4.008, -16.779], [-3.072, 1.155, -16.786], [-4.605, 4.015, -16.725], [-6.122, 1.12, -16.706], [-7.614, 4.017, -16.671], [-3.03, 3.007, -15.652], [-1.556, 0.179, -15.514], [-7.626, 0.289, -15.458], [-4.583, 0.254, -15.419], [-0.064, 2.987, -15.46], [-6.112, 3.196, -15.396], [-6.089, 4.974, -14.485], [-3.093, 4.808, -14.391], [-0.007, 4.866, -14.393], [-4.526, 1.694, -13.182], [-7.605, 1.629, -13.15], [-1.556, 4.432, -13.225], [-1.534, 1.454, -13.148], [-6.082, 2.772, -12.859], [-0.138, 2.831, -12.784], [-2.908, 2.824, -12.721], [-7.624, 1.578, -11.048], [-4.538, 1.58, -11.039], [-1.505, 4.354, -11.034], [-7.616, 4.221, -10.882], [-6.072, 3.062, -10.928], [-4.53, 4.221, -10.875], [-1.508, 1.683, -10.839], [-9.083, 2.95, -10.796], [-3.07, 2.936, -10.774], [-7.593, 0.025, -10.014], [-4.557, 0.028, -10.014], [-1.512, 0.077, -9.953], [-6.076, 0.073, -8.977], [-3.044, 0.058, -8.956], [-9.1, 0.057, -8.951], [-6.075, 2.882, -8.934], [-0.004, 2.926, -8.87], [-3.028, 2.923, -8.862], [-7.574, 2.936, -7.869], [-4.578, 2.936, -7.866], [-1.513, 2.93, -7.819], [-6.076, 5.756, -7.041], [-3.045, 5.742, -7.028], [-9.103, 5.741, -7.025], [-4.567, 4.537, -6.964], [-7.582, 4.535, -6.962], [-1.517, 4.543, -6.948], [-4.559, 1.35, -6.87], [-7.592, 1.35, -6.869], [-1.517, 1.337, -6.86], [-3.042, 0.16, -5.035], [0.005, 0.161, -5.034], [-6.076, 0.162, -5.035], [-3.038, 2.77, -4.931], [0.0, 2.77, -4.931], [-6.076, 2.77, -4.931], [-1.519, 1.561, -4.864], [-7.596, 1.561, -4.864], [-4.557, 1.561, -4.864], [-3.038, 4.38, -4.054], [0.0, 4.38, -4.054], [-6.076, 4.38, -4.054], [-1.519, 4.423, -3.02], [-7.596, 4.423, -3.02], [-4.557, 4.423, -3.02], [-1.519, 1.426, -2.931], [-7.596, 1.426, -2.931], [-4.557, 1.426, -2.931], [0.0, 1.469, -1.897], [-6.076, 1.469, -1.897], [-3.038, 1.469, -1.897], [-1.519, 4.288, -1.087], [-7.596, 4.288, -1.087], [-4.557, 4.288, -1.087], [0.0, 3.079, -1.02], [-6.076, 3.079, -1.02], [-3.038, 3.079, -1.02], [0.0, 5.69, -0.913], [-6.076, 5.69, -0.913], [-3.038, 5.69, -0.913], [-1.519, 4.504, 0.913], [-7.596, 4.504, 0.913], [-4.557, 4.504, 0.913], [-1.519, 1.308, 1.02], [-7.596, 1.308, 1.02], [-4.557, 1.308, 1.02], [0.0, 0.099, 1.087], [-6.076, 0.099, 1.087], [-3.038, 0.099, 1.087], [-1.519, 2.918, 1.897], [-7.596, 2.918, 1.897], [-4.557, 2.918, 1.897], [0.0, 2.961, 2.931], [-6.076, 2.961, 2.931], [-3.038, 2.961, 2.931], [0.0, 5.772, 3.02], [-6.076, 5.772, 3.02], [-3.038, 5.772, 3.02], [-7.596, 0.006, 4.054], [-4.557, 0.006, 4.054], [-1.519, 0.006, 4.054], [0.0, 2.826, 4.864], [-6.076, 2.826, 4.864], [-3.038, 2.826, 4.864], [-7.596, 1.616, 4.931], [-4.557, 1.616, 4.931], [-1.519, 1.616, 4.931], [-7.6, 4.226, 5.033], [-4.552, 4.226, 5.033], [-1.519, 4.224, 5.035], [-6.076, 3.05, 6.856], [-0.002, 3.038, 6.869], [-3.034, 3.038, 6.869], [-6.076, 5.654, 6.938], [-3.026, 5.658, 6.962], [-0.011, 5.658, 6.962], [-4.549, 4.454, 7.022], [-7.602, 4.454, 7.021], [-1.518, 4.438, 7.039], [-6.076, 1.455, 7.814], [-3.019, 1.451, 7.863], [-0.016, 1.451, 7.863], [-7.586, 1.459, 8.862], [-4.564, 1.459, 8.861], [-1.518, 1.507, 8.928], [-4.552, 4.326, 8.946], [-7.6, 4.326, 8.946], [-1.518, 4.314, 8.976], [-6.076, 4.296, 9.953], [-3.042, 4.358, 10.003], [-9.109, 4.358, 10.004], [-7.62, 1.439, 10.785], [-4.531, 1.44, 10.783], [-6.076, 2.687, 10.834], [-1.518, 1.31, 10.902], [-3.068, 0.164, 10.866], [-9.082, 0.164, 10.867], [-6.076, 0.023, 11.031], [-3.083, 2.811, 11.034], [-9.067, 2.811, 11.035], [-4.688, 1.549, 12.77], [-7.459, 1.549, 12.776], [-1.518, 1.618, 12.798], [-6.073, 2.931, 13.18], [-6.074, 5.738, 13.217], [0.004, 2.716, 13.135], [-3.041, 2.715, 13.134], [-4.524, 5.343, 14.375], [-7.628, 5.338, 14.371], [-1.518, 5.259, 14.468], [-3.049, 4.1, 15.392], [0.014, 4.102, 15.396], [-7.559, 1.41, 15.436], [-4.587, 1.414, 15.446], [-1.52, 1.156, 15.49], [-6.072, 4.213, 15.563], [-1.518, 3.24, 16.674], [-6.075, 0.395, 16.72], [-3.041, 0.367, 16.682], [-9.106, 0.364, 16.678], [-7.596, 3.282, 16.772], [-4.554, 3.286, 16.778], [-3.094, 2.385, 17.952], [-9.055, 2.381, 17.948], [-1.516, 5.03, 17.957], [-6.077, 2.159, 17.961], [-4.461, 5.266, 17.937], [-7.689, 5.264, 17.937], [-7.618, 1.282, 19.269], [-3.058, 4.194, 19.273], [-4.531, 1.285, 19.273], [-9.097, 4.187, 19.273], [-3.119, 0.224, 20.553], [-7.685, 3.121, 20.558], [-9.033, 0.222, 20.544], [-4.466, 3.128, 20.56], [-1.519, 3.367, 20.664], [-6.076, 0.466, 20.659], [-9.123, 2.232, 21.84], [-4.566, 5.138, 21.834], [-1.52, 5.138, 21.845], [-6.077, 2.239, 21.841], [-3.027, 2.238, 21.851], [-7.588, 5.135, 21.837], [-1.52, 1.099, 23.027], [-6.076, 4.001, 23.033], [-9.031, 4.251, 23.131], [-4.468, 1.365, 23.132], [-3.124, 4.25, 23.131], [-7.682, 1.344, 23.116], [-7.61, 3.183, 24.41], [-3.06, 0.29, 24.409], [-4.538, 3.202, 24.421], [-9.092, 0.277, 24.414]]}}, {"contact_face": "(001)", "contact_strains_percent": [5.9, -4.1], "area_angstrom2": 52.9, "formula": "C26Ga54Nb38O84", "electron_barrier_eV": 0.07, "hole_barrier_eV": 4.11, "interface_energy_J_per_m2": 0.49, "k_mesh": [6, 4, 1], "largest_force_eV_per_angstrom": 0.098, "relaxation_settled": true, "thickest_mixed_layer_angstrom": 1.3, "contact_atoms": 64, "contact_atoms_over_3.6_angstrom_from_the_semiconductors": 32, "structure_from_the_learned_potential": {"lattice_angstrom": [[0.0, 5.808, 0.0], [-9.115, 0.0, 0.0], [-4.55, 0.019, 43.585]], "species": ["Nb", "Nb", "Nb", "Nb", "Nb", "Nb", "C", "C", "C", "C", "C", "C", "Nb", "Nb", "Nb", "Nb", "Nb", "Nb", "O", "O", "O", "Ga", "Ga", "Nb", "Ga", "O", "O", "O", "O", "O", "O", "O", "O", "O", "Ga", "Ga", "Ga", "Ga", "Ga", "Ga", "O", "O", "O", "O", "O", "O", "Ga", "Ga", "Ga", "Ga", "Ga", "Ga", "O", "O", "O", "O", "O", "O", "O", "O", "O", "O", "O", "O", "Ga", "Ga", "Ga", "Ga", "Ga", "Ga", "O", "O", "O", "O", "O", "O", "Ga", "Ga", "Ga", "Ga", "Ga", "Ga", "O", "O", "O", "O", "O", "O", "O", "O", "O", "O", "O", "O", "Ga", "Ga", "Ga", "Ga", "Ga", "Ga", "O", "O", "O", "O", "O", "O", "Ga", "Ga", "Ga", "Ga", "Ga", "Ga", "O", "O", "O", "O", "O", "O", "O", "O", "O", "O", "O", "O", "Ga", "Ga", "Ga", "Ga", "Ga", "Ga", "O", "O", "O", "O", "O", "O", "Ga", "Ga", "Ga", "Ga", "Ga", "Ga", "O", "O", "O", "O", "O", "O", "O", "O", "O", "Ga", "Nb", "Ga", "Ga", "O", "O", "O", "Nb", "Nb", "Nb", "Nb", "Nb", "Nb", "C", "C", "C", "C", "C", "C", "Nb", "Nb", "Nb", "Nb", "Nb", "Nb", "C", "C", "C", "C", "Nb", "Nb", "Nb", "Nb", "Nb", "Nb", "C", "C", "C", "C", "C", "C", "Nb", "Nb", "Nb", "Nb", "Nb", "Nb", "C", "C", "C", "C"], "cartesian_positions_angstrom": [[-5.998, 4.944, -17.908], [-0.076, 4.948, -17.898], [-7.598, 2.237, -17.884], [-3.042, 5.173, -17.879], [-1.458, 2.043, -17.87], [-4.616, 2.046, -17.86], [-0.005, 1.15, -16.683], [-6.07, 1.153, -16.684], [-1.517, 4.012, -16.642], [-4.555, 4.01, -16.641], [-7.592, 4.005, -16.632], [-3.038, 1.167, -16.591], [-7.592, 0.214, -15.565], [-3.032, 3.167, -15.422], [-9.068, 3.04, -15.373], [-6.119, 3.038, -15.365], [-4.545, 0.182, -15.388], [-1.535, 0.186, -15.386], [-3.038, 4.965, -14.381], [-0.005, 4.914, -14.331], [-6.071, 4.918, -14.328], [-4.556, 1.719, -13.175], [-1.514, 1.718, -13.172], [-7.597, 4.468, -13.17], [-7.598, 1.37, -12.997], [-3.036, 2.799, -12.858], [-6.23, 2.812, -12.853], [-8.961, 2.812, -12.849], [-4.62, 1.562, -11.144], [-1.458, 1.564, -11.141], [-7.594, 4.305, -11.035], [-4.599, 4.228, -10.96], [-1.476, 4.229, -10.959], [-7.595, 1.641, -10.949], [-3.037, 3.107, -10.928], [-6.035, 2.944, -10.791], [-0.041, 2.944, -10.788], [-4.559, 0.026, -10.057], [-1.514, 0.027, -10.055], [-7.593, 0.056, -9.952], [-3.037, 0.08, -9.053], [-0.017, 0.065, -9.003], [-6.055, 0.065, -9.003], [-3.039, 2.868, -9.002], [-6.086, 2.894, -8.911], [-9.106, 2.894, -8.909], [-1.543, 2.924, -7.886], [-4.534, 2.924, -7.887], [-7.595, 2.922, -7.825], [-3.038, 5.761, -7.056], [-0.013, 5.746, -7.033], [-6.062, 5.746, -7.033], [-1.534, 4.54, -7.047], [-4.541, 4.54, -7.047], [-7.595, 4.554, -7.029], [-1.526, 1.347, -6.915], [-4.549, 1.348, -6.915], [-7.595, 1.331, -6.901], [-3.038, 0.149, -5.082], [-0.006, 0.149, -5.08], [-6.069, 0.149, -5.079], [-3.038, 2.77, -4.931], [0.0, 2.77, -4.931], [-6.076, 2.77, -4.931], [-1.519, 1.561, -4.864], [-7.596, 1.561, -4.864], [-4.557, 1.561, -4.864], [-3.038, 4.38, -4.054], [0.0, 4.38, -4.054], [-6.076, 4.38, -4.054], [-1.519, 4.423, -3.02], [-7.596, 4.423, -3.02], [-4.557, 4.423, -3.02], [-1.519, 1.426, -2.931], [-7.596, 1.426, -2.931], [-4.557, 1.426, -2.931], [0.0, 1.469, -1.897], [-6.076, 1.469, -1.897], [-3.038, 1.469, -1.897], [-1.519, 4.288, -1.087], [-7.596, 4.288, -1.087], [-4.557, 4.288, -1.087], [0.0, 3.079, -1.02], [-6.076, 3.079, -1.02], [-3.038, 3.079, -1.02], [0.0, 5.69, -0.913], [-6.076, 5.69, -0.913], [-3.038, 5.69, -0.913], [-1.519, 4.504, 0.913], [-7.596, 4.504, 0.913], [-4.557, 4.504, 0.913], [-1.519, 1.308, 1.02], [-7.596, 1.308, 1.02], [-4.557, 1.308, 1.02], [0.0, 0.099, 1.087], [-6.076, 0.099, 1.087], [-3.038, 0.099, 1.087], [-1.519, 2.918, 1.897], [-7.596, 2.918, 1.897], [-4.557, 2.918, 1.897], [0.0, 2.961, 2.931], [-6.076, 2.961, 2.931], [-3.038, 2.961, 2.931], [0.0, 5.772, 3.02], [-6.076, 5.772, 3.02], [-3.038, 5.772, 3.02], [-7.596, 0.006, 4.054], [-4.557, 0.006, 4.054], [-1.519, 0.006, 4.054], [0.0, 2.826, 4.864], [-6.076, 2.826, 4.864], [-3.038, 2.826, 4.864], [-7.596, 1.616, 4.931], [-4.557, 1.616, 4.931], [-1.519, 1.616, 4.931], [-7.588, 4.238, 5.08], [-4.557, 4.238, 5.083], [-1.526, 4.238, 5.08], [-9.114, 3.054, 6.902], [-3.046, 3.038, 6.916], [-6.068, 3.038, 6.916], [-0.0, 5.641, 7.032], [-6.062, 5.653, 7.051], [-3.054, 5.653, 7.051], [-1.533, 4.449, 7.033], [-7.583, 4.449, 7.033], [-4.558, 4.434, 7.055], [-9.114, 1.465, 7.827], [-3.061, 1.464, 7.888], [-6.051, 1.463, 7.888], [-7.604, 1.489, 8.912], [-1.509, 1.49, 8.912], [-4.557, 1.514, 9.004], [-1.537, 4.319, 9.003], [-7.579, 4.318, 9.002], [-4.557, 4.304, 9.053], [-0.0, 4.33, 9.955], [-6.081, 4.359, 10.053], [-3.034, 4.361, 10.055], [-7.554, 1.441, 10.791], [-1.56, 1.442, 10.791], [-4.558, 1.276, 10.93], [-9.114, 2.744, 10.952], [-2.995, 0.157, 10.962], [-6.119, 0.154, 10.962], [-0.001, 0.082, 11.036], [-6.138, 2.822, 11.138], [-2.972, 2.826, 11.142], [-7.749, 1.576, 12.852], [-1.366, 1.575, 12.854], [-4.558, 1.595, 12.858], [-9.113, 3.013, 12.997], [-9.112, 5.726, 13.172], [-3.04, 2.686, 13.163], [-6.076, 2.685, 13.163], [-1.524, 5.275, 14.334], [-7.587, 5.28, 14.334], [-4.556, 5.231, 14.382], [-6.061, 4.198, 15.382], [-3.049, 4.2, 15.385], [-1.47, 1.343, 15.37], [-7.64, 1.35, 15.373], [-4.555, 1.217, 15.426], [-0.001, 4.17, 15.562], [-4.558, 3.216, 16.594], [0.0, 0.38, 16.638], [-6.076, 0.371, 16.643], [-3.037, 0.371, 16.647], [-1.524, 3.232, 16.683], [-7.592, 3.235, 16.686], [-2.978, 2.339, 17.862], [-6.136, 2.345, 17.871], [-4.554, 5.017, 17.877], [-9.113, 2.15, 17.889], [-7.52, 5.245, 17.896], [-1.595, 5.25, 17.91], [-3.014, 4.182, 19.214], [-7.559, 1.274, 19.218], [-6.105, 4.174, 19.214], [-1.56, 1.266, 19.219], [-6.136, 0.202, 20.515], [-1.586, 3.103, 20.508], [-4.557, 3.319, 20.537], [-0.001, 0.413, 20.54], [-2.969, 0.204, 20.584], [-7.522, 3.105, 20.575], [-3.032, 2.206, 21.768], [-7.589, 5.114, 21.763], [-1.515, 5.105, 21.794], [-6.072, 2.201, 21.794], [-4.555, 5.097, 21.824], [-9.112, 2.197, 21.819], [-4.622, 1.3, 23.01], [-0.06, 4.201, 23.001], [-3.031, 3.989, 23.047], [-7.589, 1.083, 23.05], [-1.444, 1.301, 23.076], [-6.009, 4.201, 23.069], [-1.469, 3.135, 24.366], [-6.039, 0.228, 24.37], [-4.586, 3.127, 24.366], [-0.017, 0.22, 24.37]]}, "structure_relaxed_in_r2scan": {"lattice_angstrom": [[0.0, 5.808, 0.0], [-9.115, 0.0, 0.0], [-4.554, 0.06, 43.708]], "species": ["Nb", "Nb", "Nb", "Nb", "Nb", "Nb", "C", "C", "C", "C", "C", "C", "Nb", "Nb", "Nb", "Nb", "Nb", "Nb", "O", "O", "O", "Ga", "Ga", "Nb", "Ga", "O", "O", "O", "O", "O", "O", "O", "O", "O", "Ga", "Ga", "Ga", "Ga", "Ga", "Ga", "O", "O", "O", "O", "O", "O", "Ga", "Ga", "Ga", "Ga", "Ga", "Ga", "O", "O", "O", "O", "O", "O", "O", "O", "O", "O", "O", "O", "Ga", "Ga", "Ga", "Ga", "Ga", "Ga", "O", "O", "O", "O", "O", "O", "Ga", "Ga", "Ga", "Ga", "Ga", "Ga", "O", "O", "O", "O", "O", "O", "O", "O", "O", "O", "O", "O", "Ga", "Ga", "Ga", "Ga", "Ga", "Ga", "O", "O", "O", "O", "O", "O", "Ga", "Ga", "Ga", "Ga", "Ga", "Ga", "O", "O", "O", "O", "O", "O", "O", "O", "O", "O", "O", "O", "Ga", "Ga", "Ga", "Ga", "Ga", "Ga", "O", "O", "O", "O", "O", "O", "Ga", "Ga", "Ga", "Ga", "Ga", "Ga", "O", "O", "O", "O", "O", "O", "O", "O", "O", "Ga", "Nb", "Ga", "Ga", "O", "O", "O", "Nb", "Nb", "Nb", "Nb", "Nb", "Nb", "C", "C", "C", "C", "C", "C", "Nb", "Nb", "Nb", "Nb", "Nb", "Nb", "C", "C", "C", "C", "Nb", "Nb", "Nb", "Nb", "Nb", "Nb", "C", "C", "C", "C", "C", "C", "Nb", "Nb", "Nb", "Nb", "Nb", "Nb", "C", "C", "C", "C"], "cartesian_positions_angstrom": [[-5.978, 4.918, -17.97], [-0.094, 4.926, -17.967], [-7.605, 2.213, -17.961], [-3.042, 5.172, -17.961], [-1.462, 2.003, -17.982], [-4.627, 2.005, -17.96], [0.004, 1.087, -16.792], [-6.082, 1.087, -16.792], [-1.513, 4.016, -16.707], [-4.563, 4.008, -16.706], [-7.592, 3.977, -16.735], [-3.036, 1.14, -16.686], [-7.587, 0.143, -15.565], [-3.038, 3.209, -15.524], [-9.08, 2.971, -15.465], [-6.116, 2.972, -15.452], [-4.574, 0.262, -15.411], [-1.501, 0.279, -15.415], [-3.033, 4.922, -14.497], [-0.048, 4.844, -14.388], [-6.032, 4.846, -14.384], [-4.563, 1.665, -13.148], [-1.514, 1.67, -13.147], [-7.6, 4.449, -13.231], [-7.601, 1.442, -13.178], [-3.041, 2.758, -12.808], [-6.214, 2.826, -12.788], [-8.981, 2.828, -12.78], [-4.608, 1.567, -11.046], [-1.474, 1.57, -11.043], [-7.597, 4.358, -11.035], [-4.59, 4.216, -10.875], [-1.491, 4.218, -10.874], [-7.597, 1.695, -10.838], [-3.039, 3.068, -10.91], [-6.054, 2.943, -10.793], [-0.026, 2.944, -10.79], [-4.564, 0.022, -10.01], [-1.516, 0.023, -10.009], [-7.597, 0.085, -9.957], [-3.04, 0.069, -8.981], [-0.007, 0.058, -8.95], [-6.072, 0.058, -8.95], [-3.04, 2.877, -8.934], [-6.085, 2.924, -8.868], [-9.109, 2.925, -8.867], [-1.539, 2.935, -7.868], [-4.541, 2.934, -7.868], [-7.597, 2.93, -7.82], [-3.04, 5.756, -7.042], [-0.009, 5.74, -7.024], [-6.07, 5.74, -7.024], [-1.532, 4.536, -6.967], [-4.547, 4.536, -6.967], [-7.597, 4.54, -6.944], [-1.524, 1.349, -6.871], [-4.555, 1.349, -6.871], [-7.597, 1.337, -6.859], [-3.038, 0.162, -5.036], [-0.005, 0.16, -5.034], [-6.072, 0.161, -5.034], [-3.038, 2.77, -4.931], [0.0, 2.77, -4.931], [-6.076, 2.77, -4.931], [-1.519, 1.561, -4.864], [-7.596, 1.561, -4.864], [-4.557, 1.561, -4.864], [-3.038, 4.38, -4.054], [0.0, 4.38, -4.054], [-6.076, 4.38, -4.054], [-1.519, 4.423, -3.02], [-7.596, 4.423, -3.02], [-4.557, 4.423, -3.02], [-1.519, 1.426, -2.931], [-7.596, 1.426, -2.931], [-4.557, 1.426, -2.931], [0.0, 1.469, -1.897], [-6.076, 1.469, -1.897], [-3.038, 1.469, -1.897], [-1.519, 4.288, -1.087], [-7.596, 4.288, -1.087], [-4.557, 4.288, -1.087], [0.0, 3.079, -1.02], [-6.076, 3.079, -1.02], [-3.038, 3.079, -1.02], [0.0, 5.69, -0.913], [-6.076, 5.69, -0.913], [-3.038, 5.69, -0.913], [-1.519, 4.504, 0.913], [-7.596, 4.504, 0.913], [-4.557, 4.504, 0.913], [-1.519, 1.308, 1.02], [-7.596, 1.308, 1.02], [-4.557, 1.308, 1.02], [0.0, 0.099, 1.087], [-6.076, 0.099, 1.087], [-3.038, 0.099, 1.087], [-1.519, 2.918, 1.897], [-7.596, 2.918, 1.897], [-4.557, 2.918, 1.897], [0.0, 2.961, 2.931], [-6.076, 2.961, 2.931], [-3.038, 2.961, 2.931], [0.0, 5.772, 3.02], [-6.076, 5.772, 3.02], [-3.038, 5.772, 3.02], [-7.596, 0.006, 4.054], [-4.557, 0.006, 4.054], [-1.519, 0.006, 4.054], [0.0, 2.826, 4.864], [-6.076, 2.826, 4.864], [-3.038, 2.826, 4.864], [-7.596, 1.616, 4.931], [-4.557, 1.616, 4.931], [-1.519, 1.616, 4.931], [-7.591, 4.226, 5.033], [-4.557, 4.225, 5.035], [-1.524, 4.226, 5.033], [-9.114, 3.051, 6.857], [-3.041, 3.038, 6.869], [-6.072, 3.038, 6.869], [0.001, 5.654, 6.941], [-6.063, 5.658, 6.964], [-3.049, 5.659, 6.963], [-1.526, 4.455, 7.021], [-7.587, 4.455, 7.022], [-4.556, 4.439, 7.04], [-9.114, 1.456, 7.815], [-3.055, 1.452, 7.864], [-6.057, 1.452, 7.864], [-7.602, 1.461, 8.862], [-1.51, 1.461, 8.863], [-4.556, 1.508, 8.93], [-1.524, 4.328, 8.946], [-7.588, 4.327, 8.946], [-4.555, 4.316, 8.978], [0.001, 4.3, 9.952], [-6.08, 4.36, 10.005], [-3.032, 4.361, 10.006], [-7.569, 1.439, 10.784], [-1.542, 1.44, 10.786], [-4.556, 1.314, 10.904], [-9.114, 2.69, 10.834], [-3.006, 0.166, 10.87], [-6.105, 0.165, 10.87], [0.001, 0.028, 11.026], [-6.121, 2.812, 11.037], [-2.989, 2.814, 11.039], [-7.729, 1.555, 12.774], [-1.381, 1.557, 12.781], [-4.555, 1.623, 12.802], [-9.11, 2.942, 13.161], [-9.11, 5.74, 13.221], [-3.033, 2.719, 13.138], [-6.08, 2.714, 13.137], [-1.565, 5.341, 14.368], [-7.544, 5.342, 14.371], [-4.562, 5.265, 14.479], [-6.093, 4.104, 15.4], [-3.021, 4.12, 15.396], [-1.479, 1.408, 15.434], [-7.629, 1.41, 15.445], [-4.557, 1.172, 15.504], [-0.007, 4.237, 15.548], [-4.558, 3.24, 16.67], [-0.003, 0.402, 16.716], [-6.082, 0.365, 16.689], [-3.032, 0.373, 16.688], [-1.512, 3.292, 16.773], [-7.599, 3.292, 16.774], [-2.968, 2.374, 17.941], [-6.132, 2.375, 17.963], [-4.552, 5.016, 17.943], [-9.105, 2.166, 17.941], [-7.5, 5.26, 17.948], [-1.617, 5.27, 17.951], [-3.011, 4.207, 19.268], [-7.562, 1.294, 19.272], [-6.102, 4.19, 19.27], [-1.556, 1.288, 19.27], [-6.155, 0.19, 20.555], [-1.605, 3.099, 20.562], [-4.544, 3.338, 20.573], [0.011, 0.431, 20.572], [-2.958, 0.216, 20.642], [-7.514, 3.102, 20.634], [-3.041, 2.205, 21.829], [-7.601, 5.11, 21.819], [-1.517, 5.122, 21.843], [-6.074, 2.218, 21.843], [-4.547, 5.134, 21.868], [-9.107, 2.232, 21.858], [-4.634, 1.335, 23.053], [-0.076, 4.221, 23.045], [-3.044, 4.005, 23.115], [-7.604, 1.099, 23.115], [-1.429, 1.338, 23.125], [-5.993, 4.246, 23.133], [-1.478, 3.15, 24.418], [-6.046, 0.247, 24.418], [-4.586, 3.144, 24.416], [-0.023, 0.231, 24.42]]}}, {"contact_face": "(001)", "contact_strains_percent": [5.8, -4.0], "area_angstrom2": 52.9, "formula": "C26Ga48Nb36O72", "electron_barrier_eV": 0.09, "hole_barrier_eV": 4.1, "interface_energy_J_per_m2": 1.27, "k_mesh": [6, 4, 1], "largest_force_eV_per_angstrom": 0.066, "relaxation_settled": true, "thickest_mixed_layer_angstrom": 0.0, "contact_atoms": 62, "contact_atoms_over_3.6_angstrom_from_the_semiconductors": 32, "structure_from_the_learned_potential": {"lattice_angstrom": [[0.0, 5.808, 0.0], [-9.115, 0.0, 0.0], [-3.044, 2.292, 38.906]], "species": ["Nb", "Nb", "Nb", "Nb", "Nb", "Nb", "C", "C", "C", "C", "C", "C", "Nb", "Nb", "Nb", "Nb", "Nb", "Nb", "O", "O", "O", "O", "O", "O", "Ga", "Ga", "Ga", "Ga", "Ga", "Ga", "O", "O", "O", "O", "O", "O", "Ga", "Ga", "Ga", "Ga", "Ga", "Ga", "O", "O", "O", "O", "O", "O", "O", "O", "O", "O", "O", "O", "Ga", "Ga", "Ga", "Ga", "Ga", "Ga", "O", "O", "O", "O", "O", "O", "Ga", "Ga", "Ga", "Ga", "Ga", "Ga", "O", "O", "O", "O", "O", "O", "O", "O", "O", "O", "O", "O", "Ga", "Ga", "Ga", "Ga", "Ga", "Ga", "O", "O", "O", "O", "O", "O", "Ga", "Ga", "Ga", "Ga", "Ga", "Ga", "O", "O", "O", "O", "O", "O", "O", "O", "O", "O", "O", "O", "Ga", "Ga", "Ga", "Ga", "Ga", "Ga", "O", "O", "O", "O", "O", "O", "Ga", "Ga", "Ga", "Ga", "Ga", "Ga", "O", "O", "O", "O", "O", "O", "Nb", "Nb", "Nb", "Nb", "Nb", "Nb", "C", "C", "C", "C", "C", "C", "Nb", "Nb", "Nb", "Nb", "Nb", "Nb", "C", "C", "C", "C", "Nb", "Nb", "Nb", "Nb", "Nb", "Nb", "C", "C", "C", "C", "C", "C", "Nb", "Nb", "Nb", "Nb", "Nb", "Nb", "C", "C", "C", "C"], "cartesian_positions_angstrom": [[-4.611, 5.521, -15.556], [-1.454, 5.52, -15.555], [-6.007, 2.628, -15.54], [-0.061, 2.631, -15.541], [-3.034, 2.434, -15.531], [-7.59, 5.309, -15.525], [-4.55, 3.514, -14.326], [-1.52, 3.514, -14.327], [-6.065, 0.639, -14.303], [-0.0, 0.64, -14.302], [-7.593, 3.498, -14.294], [-3.033, 0.641, -14.266], [-7.59, 1.592, -13.13], [-3.035, 4.434, -13.119], [-0.005, 4.453, -13.065], [-6.064, 4.453, -13.065], [-1.512, 1.6, -13.068], [-4.553, 1.599, -13.067], [-1.527, 5.505, -11.947], [-4.542, 5.505, -11.947], [-7.591, 5.511, -11.947], [-7.594, 1.881, -10.854], [-4.56, 1.874, -10.831], [-1.514, 1.874, -10.831], [-3.037, 3.067, -10.782], [0.005, 3.07, -10.768], [-6.077, 3.07, -10.768], [-7.596, 0.161, -10.118], [-1.519, 0.145, -10.113], [-4.557, 0.144, -10.113], [-9.112, -0.033, -9.11], [-6.079, -0.033, -9.11], [-3.038, -0.033, -9.107], [-3.037, 2.921, -8.851], [-6.078, 2.915, -8.844], [0.004, 2.915, -8.844], [-1.519, 2.957, -7.81], [-4.555, 2.957, -7.81], [-7.594, 2.959, -7.802], [-6.076, 5.77, -7.05], [0.0, 5.77, -7.05], [-3.038, 5.769, -7.049], [-1.518, 4.579, -6.994], [-4.557, 4.579, -6.994], [-7.595, 4.581, -6.988], [-4.556, 1.336, -6.922], [-1.518, 1.336, -6.922], [-7.595, 1.336, -6.919], [-3.037, 0.16, -5.07], [-0.0, 0.161, -5.069], [-6.075, 0.161, -5.069], [-3.038, 2.77, -4.931], [0.0, 2.77, -4.931], [-6.076, 2.77, -4.931], [-1.519, 1.561, -4.864], [-7.596, 1.561, -4.864], [-4.557, 1.561, -4.864], [-3.038, 4.38, -4.054], [0.0, 4.38, -4.054], [-6.076, 4.38, -4.054], [-1.519, 4.423, -3.02], [-7.596, 4.423, -3.02], [-4.557, 4.423, -3.02], [-1.519, 1.426, -2.931], [-7.596, 1.426, -2.931], [-4.557, 1.426, -2.931], [0.0, 1.469, -1.897], [-6.076, 1.469, -1.897], [-3.038, 1.469, -1.897], [-1.519, 4.288, -1.087], [-7.596, 4.288, -1.087], [-4.557, 4.288, -1.087], [0.0, 3.079, -1.02], [-6.076, 3.079, -1.02], [-3.038, 3.079, -1.02], [0.0, 5.69, -0.913], [-6.076, 5.69, -0.913], [-3.038, 5.69, -0.913], [-1.519, 4.504, 0.913], [-7.596, 4.504, 0.913], [-4.557, 4.504, 0.913], [-1.519, 1.308, 1.02], [-7.596, 1.308, 1.02], [-4.557, 1.308, 1.02], [0.0, 0.099, 1.087], [-6.076, 0.099, 1.087], [-3.038, 0.099, 1.087], [-1.519, 2.918, 1.897], [-7.596, 2.918, 1.897], [-4.557, 2.918, 1.897], [0.0, 2.961, 2.931], [-6.076, 2.961, 2.931], [-3.038, 2.961, 2.931], [0.0, 5.772, 3.02], [-6.076, 5.772, 3.02], [-3.038, 5.772, 3.02], [-7.596, 0.006, 4.054], [-4.557, 0.006, 4.054], [-1.519, 0.006, 4.054], [0.0, 2.826, 4.864], [-6.076, 2.826, 4.864], [-3.038, 2.826, 4.864], [-7.596, 1.616, 4.931], [-4.557, 1.616, 4.931], [-1.519, 1.616, 4.931], [-7.596, 4.226, 5.07], [-4.556, 4.226, 5.07], [-1.519, 4.226, 5.07], [-6.077, 3.051, 6.919], [-0.0, 3.051, 6.922], [-3.038, 3.051, 6.922], [-6.077, 5.615, 6.992], [-3.04, 5.616, 6.998], [-0.0, 5.616, 6.998], [-1.52, 4.427, 7.05], [-4.558, 4.426, 7.05], [-7.597, 4.426, 7.05], [-6.075, 1.43, 7.805], [-3.037, 1.432, 7.813], [0.0, 1.432, 7.813], [-4.56, 1.472, 8.846], [-7.592, 1.472, 8.845], [-1.519, 1.466, 8.851], [-1.519, 4.417, 9.107], [-4.56, 4.416, 9.111], [-7.593, 4.416, 9.111], [-3.038, 4.24, 10.114], [-0.001, 4.24, 10.115], [-6.077, 4.221, 10.119], [-7.593, 1.308, 10.766], [-4.559, 1.308, 10.767], [-1.519, 1.31, 10.78], [-9.111, 2.508, 10.83], [-3.041, 2.508, 10.83], [-6.076, 2.5, 10.853], [-6.074, 4.674, 11.95], [-3.024, 4.679, 11.952], [-0.008, 4.68, 11.952], [-7.601, 5.734, 13.064], [-9.108, 2.778, 13.068], [-4.548, 5.731, 13.065], [-3.032, 2.778, 13.068], [-1.518, 5.752, 13.121], [-6.071, 2.789, 13.133], [-1.515, 3.737, 14.269], [-6.073, 0.876, 14.293], [-7.597, 3.739, 14.304], [-4.548, 3.738, 14.305], [-3.032, 0.861, 14.327], [-0.001, 0.861, 14.327], [-6.074, 4.874, 15.528], [-1.516, 1.941, 15.531], [-7.657, 1.747, 15.54], [-4.488, 1.747, 15.541], [-9.052, 4.663, 15.557], [-3.095, 4.664, 15.557], [-7.617, 5.723, 16.875], [-3.063, 2.825, 16.874], [-4.532, 5.724, 16.876], [-9.086, 2.825, 16.875], [-3.114, 0.99, 18.174], [-7.669, 3.89, 18.176], [-9.035, 0.988, 18.175], [-4.481, 3.888, 18.177], [-1.518, 3.675, 18.257], [-6.076, 0.766, 18.259], [-9.112, 4.786, 19.45], [-4.555, 1.882, 19.454], [-1.519, 1.882, 19.452], [-6.076, 4.785, 19.454], [-3.038, 4.786, 19.452], [-7.596, 1.882, 19.455], [-1.519, 0.093, 20.647], [-6.077, 2.992, 20.648], [-3.114, 2.778, 20.73], [-7.674, 5.678, 20.731], [-9.038, 2.778, 20.729], [-4.478, 5.678, 20.731], [-7.624, 3.84, 22.03], [-3.062, 0.943, 22.03], [-4.531, 3.84, 22.031], [-9.092, 0.943, 22.03]]}, "structure_relaxed_in_r2scan": {"lattice_angstrom": [[0.0, 5.808, 0.0], [-9.115, 0.0, 0.0], [-3.042, 2.225, 38.909]], "species": ["Nb", "Nb", "Nb", "Nb", "Nb", "Nb", "C", "C", "C", "C", "C", "C", "Nb", "Nb", "Nb", "Nb", "Nb", "Nb", "O", "O", "O", "O", "O", "O", "Ga", "Ga", "Ga", "Ga", "Ga", "Ga", "O", "O", "O", "O", "O", "O", "Ga", "Ga", "Ga", "Ga", "Ga", "Ga", "O", "O", "O", "O", "O", "O", "O", "O", "O", "O", "O", "O", "Ga", "Ga", "Ga", "Ga", "Ga", "Ga", "O", "O", "O", "O", "O", "O", "Ga", "Ga", "Ga", "Ga", "Ga", "Ga", "O", "O", "O", "O", "O", "O", "O", "O", "O", "O", "O", "O", "Ga", "Ga", "Ga", "Ga", "Ga", "Ga", "O", "O", "O", "O", "O", "O", "Ga", "Ga", "Ga", "Ga", "Ga", "Ga", "O", "O", "O", "O", "O", "O", "O", "O", "O", "O", "O", "O", "Ga", "Ga", "Ga", "Ga", "Ga", "Ga", "O", "O", "O", "O", "O", "O", "Ga", "Ga", "Ga", "Ga", "Ga", "Ga", "O", "O", "O", "O", "O", "O", "Nb", "Nb", "Nb", "Nb", "Nb", "Nb", "C", "C", "C", "C", "C", "C", "Nb", "Nb", "Nb", "Nb", "Nb", "Nb", "C", "C", "C", "C", "Nb", "Nb", "Nb", "Nb", "Nb", "Nb", "C", "C", "C", "C", "C", "C", "Nb", "Nb", "Nb", "Nb", "Nb", "Nb", "C", "C", "C", "C"], "cartesian_positions_angstrom": [[-4.612, 5.563, -15.566], [-1.459, 5.563, -15.566], [-5.995, 2.686, -15.553], [-0.076, 2.686, -15.553], [-3.035, 2.458, -15.533], [-7.593, 5.33, -15.541], [-4.543, 3.558, -14.355], [-1.527, 3.558, -14.355], [-6.065, 0.668, -14.295], [-0.006, 0.668, -14.295], [-7.593, 3.525, -14.337], [-3.035, 0.668, -14.266], [-7.593, 1.633, -13.142], [-3.035, 4.441, -13.144], [-0.004, 4.409, -13.067], [-6.066, 4.409, -13.067], [-1.509, 1.628, -13.052], [-4.562, 1.628, -13.051], [-1.52, 5.526, -12.014], [-4.55, 5.526, -12.014], [-7.592, 5.541, -12.024], [-7.594, 1.863, -10.866], [-4.544, 1.854, -10.836], [-1.528, 1.854, -10.836], [-3.036, 3.109, -10.731], [0.0, 3.079, -10.733], [-6.072, 3.079, -10.733], [-7.594, 0.106, -10.15], [-1.523, 0.085, -10.134], [-4.55, 0.085, -10.134], [-9.11, 0.017, -9.079], [-6.078, 0.017, -9.079], [-3.037, 0.017, -9.061], [-3.037, 2.912, -8.795], [-6.076, 2.907, -8.803], [0.003, 2.907, -8.803], [-1.517, 2.953, -7.787], [-4.557, 2.953, -7.787], [-7.594, 2.956, -7.788], [-6.076, 5.77, -7.064], [0.002, 5.77, -7.064], [-3.037, 5.766, -7.059], [-1.515, 4.578, -6.955], [-4.559, 4.578, -6.955], [-7.594, 4.58, -6.957], [-4.558, 1.336, -6.87], [-1.516, 1.336, -6.87], [-7.595, 1.337, -6.873], [-3.038, 0.166, -5.037], [0.001, 0.166, -5.036], [-6.077, 0.166, -5.036], [-3.038, 2.77, -4.931], [0.0, 2.77, -4.931], [-6.076, 2.77, -4.931], [-1.519, 1.561, -4.864], [-7.596, 1.561, -4.864], [-4.557, 1.561, -4.864], [-3.038, 4.38, -4.054], [0.0, 4.38, -4.054], [-6.076, 4.38, -4.054], [-1.519, 4.423, -3.02], [-7.596, 4.423, -3.02], [-4.557, 4.423, -3.02], [-1.519, 1.426, -2.931], [-7.596, 1.426, -2.931], [-4.557, 1.426, -2.931], [0.0, 1.469, -1.897], [-6.076, 1.469, -1.897], [-3.038, 1.469, -1.897], [-1.519, 4.288, -1.087], [-7.596, 4.288, -1.087], [-4.557, 4.288, -1.087], [0.0, 3.079, -1.02], [-6.076, 3.079, -1.02], [-3.038, 3.079, -1.02], [0.0, 5.69, -0.913], [-6.076, 5.69, -0.913], [-3.038, 5.69, -0.913], [-1.519, 4.504, 0.913], [-7.596, 4.504, 0.913], [-4.557, 4.504, 0.913], [-1.519, 1.308, 1.02], [-7.596, 1.308, 1.02], [-4.557, 1.308, 1.02], [0.0, 0.099, 1.087], [-6.076, 0.099, 1.087], [-3.038, 0.099, 1.087], [-1.519, 2.918, 1.897], [-7.596, 2.918, 1.897], [-4.557, 2.918, 1.897], [0.0, 2.961, 2.931], [-6.076, 2.961, 2.931], [-3.038, 2.961, 2.931], [0.0, 5.772, 3.02], [-6.076, 5.772, 3.02], [-3.038, 5.772, 3.02], [-7.596, 0.006, 4.054], [-4.557, 0.006, 4.054], [-1.519, 0.006, 4.054], [0.0, 2.826, 4.864], [-6.076, 2.826, 4.864], [-3.038, 2.826, 4.864], [-7.596, 1.616, 4.931], [-4.557, 1.616, 4.931], [-1.519, 1.616, 4.931], [-7.595, 4.221, 5.035], [-4.558, 4.221, 5.035], [-1.519, 4.221, 5.036], [-6.077, 3.049, 6.873], [0.001, 3.051, 6.871], [-3.042, 3.051, 6.871], [-6.078, 5.615, 6.956], [-3.042, 5.616, 6.954], [0.002, 5.616, 6.955], [-1.52, 4.428, 7.058], [-4.559, 4.425, 7.063], [-7.596, 4.425, 7.063], [-6.078, 1.431, 7.788], [-3.04, 1.433, 7.787], [-0.0, 1.433, 7.787], [-4.56, 1.482, 8.802], [-7.596, 1.482, 8.802], [-1.52, 1.477, 8.795], [-1.52, 4.372, 9.06], [-4.562, 4.372, 9.078], [-7.593, 4.372, 9.078], [-3.034, 4.308, 10.134], [-0.007, 4.31, 10.134], [-6.078, 4.279, 10.148], [-7.602, 1.312, 10.732], [-4.554, 1.312, 10.732], [-1.52, 1.284, 10.732], [-9.127, 2.54, 10.836], [-3.028, 2.538, 10.836], [-6.078, 2.525, 10.866], [-6.078, 4.66, 12.021], [-3.034, 4.676, 12.014], [-0.006, 4.676, 12.015], [-7.604, 5.793, 13.067], [-9.108, 2.767, 13.051], [-4.551, 5.793, 13.067], [-3.046, 2.767, 13.051], [-1.52, 5.76, 13.146], [-6.078, 2.762, 13.141], [-1.52, 3.727, 14.267], [-6.078, 0.87, 14.336], [-7.605, 3.728, 14.294], [-4.55, 3.728, 14.294], [-3.028, 0.837, 14.355], [-0.012, 0.838, 14.355], [-6.078, 4.875, 15.541], [-1.52, 1.938, 15.532], [-7.675, 1.711, 15.552], [-4.48, 1.711, 15.552], [-9.058, 4.642, 15.566], [-3.097, 4.642, 15.566], [-7.612, 5.713, 16.88], [-3.065, 2.811, 16.881], [-4.543, 5.713, 16.88], [-9.09, 2.811, 16.881], [-3.134, 0.986, 18.168], [-7.677, 3.868, 18.173], [-9.022, 0.986, 18.168], [-4.478, 3.868, 18.173], [-1.52, 3.648, 18.258], [-6.078, 0.704, 18.287], [-9.125, 4.766, 19.45], [-4.567, 1.86, 19.457], [-1.52, 1.874, 19.44], [-6.078, 4.752, 19.468], [-3.03, 4.766, 19.45], [-7.588, 1.86, 19.457], [-1.52, 0.114, 20.62], [-6.078, 2.978, 20.649], [-3.119, 2.757, 20.735], [-7.691, 5.639, 20.74], [-9.036, 2.757, 20.735], [-4.464, 5.639, 20.74], [-7.622, 3.813, 22.026], [-3.055, 0.911, 22.028], [-4.533, 3.813, 22.026], [-9.1, 0.911, 22.028]]}}, {"contact_face": "(13-1)", "contact_strains_percent": [6.2, -4.1], "area_angstrom2": 52.9, "formula": "C25Ga48Nb36O77", "electron_barrier_eV": 0.56, "hole_barrier_eV": 3.62, "interface_energy_J_per_m2": -0.13, "rough_electron_barriers_at_the_semiconductors_upper_and_lower_faces_from_the_field_in_its_middle_eV": [1.29, -0.17], "k_mesh": [4, 4, 1], "largest_force_eV_per_angstrom": 0.098, "relaxation_settled": true, "thickest_mixed_layer_angstrom": 0.0, "contact_atoms": 61, "contact_atoms_over_3.6_angstrom_from_the_semiconductors": 34, "structure_from_the_learned_potential": {"lattice_angstrom": [[-3.038, 5.808, 0.0], [-6.077, -5.808, 0.0], [1.505, 4.99, 39.717]], "species": ["Nb", "Nb", "Nb", "Nb", "Nb", "Nb", "C", "C", "C", "C", "C", "Nb", "Nb", "Nb", "Nb", "Nb", "Nb", "O", "O", "O", "O", "O", "O", "Ga", "Ga", "Ga", "Ga", "Ga", "Ga", "O", "O", "O", "O", "O", "O", "Ga", "Ga", "Ga", "Ga", "Ga", "Ga", "O", "O", "O", "O", "O", "O", "O", "O", "O", "O", "O", "O", "Ga", "Ga", "Ga", "Ga", "Ga", "Ga", "O", "O", "O", "O", "O", "O", "Ga", "Ga", "Ga", "Ga", "Ga", "Ga", "O", "O", "O", "O", "O", "O", "O", "O", "O", "O", "O", "O", "Ga", "Ga", "Ga", "Ga", "Ga", "Ga", "O", "O", "O", "O", "O", "O", "Ga", "Ga", "Ga", "Ga", "Ga", "Ga", "O", "O", "O", "O", "O", "O", "O", "O", "O", "O", "O", "O", "Ga", "Ga", "Ga", "Ga", "Ga", "Ga", "O", "O", "O", "O", "O", "O", "Ga", "Ga", "Ga", "Ga", "O", "O", "Ga", "Ga", "O", "O", "O", "O", "O", "O", "O", "O", "O", "Nb", "Nb", "Nb", "Nb", "Nb", "Nb", "C", "C", "C", "C", "C", "Nb", "Nb", "Nb", "Nb", "Nb", "Nb", "C", "C", "C", "C", "C", "Nb", "Nb", "Nb", "Nb", "Nb", "Nb", "C", "C", "C", "C", "C", "Nb", "Nb", "Nb", "Nb", "Nb", "Nb", "C", "C", "C", "C", "C"], "cartesian_positions_angstrom": [[-3.037, 2.605, -15.658], [-4.614, -0.403, -15.648], [-1.452, -0.372, -15.629], [-6.023, 2.603, -15.525], [-6.119, -3.229, -15.516], [-7.593, -0.465, -15.482], [-4.555, 3.504, -14.319], [-4.549, -2.296, -14.306], [-7.588, -2.312, -14.28], [-6.043, 0.651, -14.288], [-6.091, -5.153, -14.281], [-4.538, -4.21, -13.113], [-3.081, 4.462, -13.091], [-6.02, -1.329, -13.077], [-1.534, 1.619, -13.072], [-4.536, 1.613, -13.068], [-3.033, -1.399, -13.058], [-1.54, -0.272, -11.965], [-4.513, -0.27, -11.961], [-7.598, -0.307, -11.958], [-4.548, -3.927, -10.864], [-1.527, 1.892, -10.85], [-4.555, 1.879, -10.847], [-6.067, -2.733, -10.785], [-3.047, 3.09, -10.77], [-3.033, -2.724, -10.754], [-7.595, 0.16, -10.131], [-1.523, 0.157, -10.124], [-4.553, 0.15, -10.117], [-6.076, -5.833, -9.122], [-6.077, -0.032, -9.12], [-3.035, -0.02, -9.106], [-6.074, -2.894, -8.854], [-3.039, 2.921, -8.845], [-3.037, -2.903, -8.83], [-7.592, -2.85, -7.813], [-4.561, -2.85, -7.804], [-4.554, 2.958, -7.799], [-3.038, 5.773, -7.054], [-6.077, -0.036, -7.054], [-3.038, -0.036, -7.051], [-7.595, -1.227, -7.0], [-4.559, -1.226, -6.996], [-1.517, -1.225, -6.992], [-1.517, 1.339, -6.922], [-7.597, 1.336, -6.92], [-4.555, 1.336, -6.918], [-6.076, -5.647, -5.072], [-6.076, 0.161, -5.072], [-3.037, 0.161, -5.071], [-6.076, -3.038, -4.931], [-6.076, 2.77, -4.931], [-3.038, 2.77, -4.931], [-4.557, -4.247, -4.864], [-4.557, 1.561, -4.864], [-1.519, 1.561, -4.864], [-3.038, 4.38, -4.054], [-6.076, -1.428, -4.054], [-3.038, -1.428, -4.054], [-7.596, -1.385, -3.02], [-4.557, -1.385, -3.02], [-1.519, -1.385, -3.02], [-7.596, 1.426, -2.931], [-4.557, 1.426, -2.931], [-1.519, 1.426, -2.931], [-6.076, 1.469, -1.897], [-3.038, 1.469, -1.897], [-6.076, -4.339, -1.897], [-7.596, -1.52, -1.087], [-4.557, -1.52, -1.087], [-4.557, 4.288, -1.087], [-6.076, -2.729, -1.02], [-3.038, -2.729, -1.02], [-3.038, 3.079, -1.02], [-6.076, -0.118, -0.913], [-3.038, -0.118, -0.913], [-3.038, 5.69, -0.913], [-7.596, -1.303, 0.913], [-4.557, -1.303, 0.913], [-1.519, -1.303, 0.913], [-7.596, 1.308, 1.02], [-4.557, 1.308, 1.02], [-1.519, 1.308, 1.02], [-6.076, 0.099, 1.087], [-3.038, 0.099, 1.087], [-6.076, -5.709, 1.087], [-7.596, -2.89, 1.897], [-4.557, -2.89, 1.897], [-4.557, 2.918, 1.897], [-6.076, -2.847, 2.931], [-3.038, -2.847, 2.931], [-3.038, 2.961, 2.931], [-6.076, -0.036, 3.02], [-3.038, -0.036, 3.02], [-3.038, 5.772, 3.02], [-4.557, 0.006, 4.054], [-1.519, 0.006, 4.054], [-7.596, 0.006, 4.054], [-6.076, -2.982, 4.864], [-6.076, 2.826, 4.864], [-3.038, 2.826, 4.864], [-4.557, -4.192, 4.931], [-4.557, 1.616, 4.931], [-1.519, 1.616, 4.931], [-4.557, -1.571, 5.058], [-4.559, 4.234, 5.058], [-7.594, -1.573, 5.055], [-6.076, -2.767, 6.867], [-3.03, 3.038, 6.87], [-3.046, -2.77, 6.874], [-3.039, 5.638, 6.987], [-3.037, -0.173, 7.01], [-6.078, -0.171, 7.013], [-7.598, -1.375, 7.052], [-1.519, -1.38, 7.054], [-4.558, -1.375, 7.056], [-6.074, -4.355, 7.816], [-3.027, 1.452, 7.838], [-6.088, 1.453, 7.845], [-4.556, 1.56, 8.849], [-1.499, 1.515, 8.872], [-4.577, -4.306, 8.883], [-7.603, -1.532, 9.009], [-4.556, -1.559, 9.014], [-4.55, 4.298, 9.008], [-6.079, -1.496, 10.043], [-3.038, 4.311, 10.05], [-3.033, -1.479, 10.044], [-4.549, 1.421, 10.75], [-3.038, 0.215, 10.757], [-6.074, 0.194, 10.772], [-1.53, 1.412, 10.779], [-7.603, 1.377, 10.789], [-6.074, -5.71, 10.994], [-6.093, -3.086, 11.076], [-6.048, 2.764, 11.104], [-3.043, 2.79, 11.13], [-4.587, 1.396, 12.818], [-1.529, 1.41, 12.817], [-4.536, -4.304, 12.837], [-3.113, -1.221, 12.911], [-6.02, -1.256, 12.944], [-5.992, 2.74, 13.539], [-6.163, -3.128, 13.603], [-3.06, 2.486, 13.866], [-4.576, -0.302, 14.014], [-7.539, -0.271, 13.996], [-1.572, -0.329, 13.991], [-7.566, -2.258, 15.044], [-4.624, 3.529, 15.065], [-6.084, -5.063, 15.096], [-6.12, 0.711, 15.134], [-3.013, 0.692, 15.148], [-3.045, 4.605, 16.278], [-4.641, 1.656, 16.31], [-1.455, 1.667, 16.307], [-6.147, -1.274, 16.455], [-4.577, -4.238, 16.469], [-2.993, -1.224, 16.455], [-7.609, -0.273, 17.669], [-6.076, 2.636, 17.683], [-1.523, -0.264, 17.678], [-6.105, -3.173, 17.703], [-4.58, -0.255, 17.706], [-4.567, -2.106, 18.882], [-6.162, -5.141, 18.898], [-6.018, 0.702, 18.912], [-4.632, 3.625, 19.023], [-7.541, -2.136, 19.035], [-3.049, 0.617, 19.076], [-3.038, -1.229, 20.254], [-1.512, 1.694, 20.253], [-6.087, -1.21, 20.263], [-4.587, 1.69, 20.263], [-3.058, 4.615, 20.272], [-3.051, 2.759, 21.443], [-4.637, -0.278, 21.488], [-1.46, -0.24, 21.498], [-6.148, -3.127, 21.604], [-6.02, 2.717, 21.62], [-7.602, -0.322, 21.655], [-7.594, -2.167, 22.824], [-6.06, 0.745, 22.834], [-4.573, 3.654, 22.839], [-6.104, -5.062, 22.838], [-4.57, -2.144, 22.852]]}, "structure_relaxed_in_r2scan": {"lattice_angstrom": [[-3.038, 5.808, 0.0], [-6.077, -5.808, 0.0], [1.501, 4.941, 39.703]], "species": ["Nb", "Nb", "Nb", "Nb", "Nb", "Nb", "C", "C", "C", "C", "C", "Nb", "Nb", "Nb", "Nb", "Nb", "Nb", "O", "O", "O", "O", "O", "O", "Ga", "Ga", "Ga", "Ga", "Ga", "Ga", "O", "O", "O", "O", "O", "O", "Ga", "Ga", "Ga", "Ga", "Ga", "Ga", "O", "O", "O", "O", "O", "O", "O", "O", "O", "O", "O", "O", "Ga", "Ga", "Ga", "Ga", "Ga", "Ga", "O", "O", "O", "O", "O", "O", "Ga", "Ga", "Ga", "Ga", "Ga", "Ga", "O", "O", "O", "O", "O", "O", "O", "O", "O", "O", "O", "O", "Ga", "Ga", "Ga", "Ga", "Ga", "Ga", "O", "O", "O", "O", "O", "O", "Ga", "Ga", "Ga", "Ga", "Ga", "Ga", "O", "O", "O", "O", "O", "O", "O", "O", "O", "O", "O", "O", "Ga", "Ga", "Ga", "Ga", "Ga", "Ga", "O", "O", "O", "O", "O", "O", "Ga", "Ga", "Ga", "Ga", "O", "O", "Ga", "Ga", "O", "O", "O", "O", "O", "O", "O", "O", "O", "Nb", "Nb", "Nb", "Nb", "Nb", "Nb", "C", "C", "C", "C", "C", "Nb", "Nb", "Nb", "Nb", "Nb", "Nb", "C", "C", "C", "C", "C", "Nb", "Nb", "Nb", "Nb", "Nb", "Nb", "C", "C", "C", "C", "C", "Nb", "Nb", "Nb", "Nb", "Nb", "Nb", "C", "C", "C", "C", "C"], "cartesian_positions_angstrom": [[-3.044, 2.634, -15.685], [-4.612, -0.41, -15.659], [-1.463, -0.356, -15.65], [-6.015, 2.619, -15.493], [-6.128, -3.242, -15.487], [-7.599, -0.46, -15.485], [-4.556, 3.533, -14.339], [-4.55, -2.285, -14.344], [-7.602, -2.276, -14.278], [-6.037, 0.653, -14.294], [-6.1, -5.146, -14.272], [-4.531, -4.209, -13.101], [-3.113, 4.489, -13.11], [-5.991, -1.321, -13.097], [-1.547, 1.657, -13.065], [-4.534, 1.627, -13.035], [-3.058, -1.47, -13.037], [-1.586, -0.239, -12.0], [-4.482, -0.232, -11.989], [-7.604, -0.294, -12.003], [-4.546, -3.958, -10.849], [-1.505, 1.9, -10.83], [-4.579, 1.871, -10.816], [-6.046, -2.716, -10.769], [-3.052, 3.093, -10.768], [-3.052, -2.715, -10.698], [-7.595, 0.101, -10.144], [-1.522, 0.14, -10.136], [-4.552, 0.112, -10.117], [-6.079, -5.798, -9.089], [-6.08, 0.002, -9.077], [-3.03, 0.016, -9.07], [-6.068, -2.887, -8.818], [-3.042, 2.928, -8.82], [-3.041, -2.903, -8.776], [-7.594, -2.851, -7.813], [-4.566, -2.852, -7.779], [-4.549, 2.957, -7.786], [-3.038, 5.768, -7.062], [-6.078, -0.04, -7.06], [-3.035, -0.039, -7.055], [-7.597, -1.231, -6.969], [-4.558, -1.225, -6.956], [-1.516, -1.226, -6.957], [-1.518, 1.343, -6.883], [-7.601, 1.335, -6.874], [-4.553, 1.337, -6.875], [-6.077, -5.644, -5.043], [-6.077, 0.164, -5.043], [-3.036, 0.165, -5.042], [-6.076, -3.038, -4.931], [-6.076, 2.77, -4.931], [-3.038, 2.77, -4.931], [-4.557, -4.247, -4.864], [-4.557, 1.561, -4.864], [-1.519, 1.561, -4.864], [-3.038, 4.38, -4.054], [-6.076, -1.428, -4.054], [-3.038, -1.428, -4.054], [-7.596, -1.385, -3.02], [-4.557, -1.385, -3.02], [-1.519, -1.385, -3.02], [-7.596, 1.426, -2.931], [-4.557, 1.426, -2.931], [-1.519, 1.426, -2.931], [-6.076, 1.469, -1.897], [-3.038, 1.469, -1.897], [-6.076, -4.339, -1.897], [-7.596, -1.52, -1.087], [-4.557, -1.52, -1.087], [-4.557, 4.288, -1.087], [-6.076, -2.729, -1.02], [-3.038, -2.729, -1.02], [-3.038, 3.079, -1.02], [-6.076, -0.118, -0.913], [-3.038, -0.118, -0.913], [-3.038, 5.69, -0.913], [-7.596, -1.303, 0.913], [-4.557, -1.303, 0.913], [-1.519, -1.303, 0.913], [-7.596, 1.308, 1.02], [-4.557, 1.308, 1.02], [-1.519, 1.308, 1.02], [-6.076, 0.099, 1.087], [-3.038, 0.099, 1.087], [-6.076, -5.709, 1.087], [-7.596, -2.89, 1.897], [-4.557, -2.89, 1.897], [-4.557, 2.918, 1.897], [-6.076, -2.847, 2.931], [-3.038, -2.847, 2.931], [-3.038, 2.961, 2.931], [-6.076, -0.036, 3.02], [-3.038, -0.036, 3.02], [-3.038, 5.772, 3.02], [-4.557, 0.006, 4.054], [-1.519, 0.006, 4.054], [-7.596, 0.006, 4.054], [-6.076, -2.982, 4.864], [-6.076, 2.826, 4.864], [-3.038, 2.826, 4.864], [-4.557, -4.192, 4.931], [-4.557, 1.616, 4.931], [-1.519, 1.616, 4.931], [-4.556, -1.58, 5.031], [-4.557, 4.226, 5.03], [-7.592, -1.581, 5.029], [-6.073, -2.767, 6.851], [-3.03, 3.04, 6.849], [-3.041, -2.771, 6.854], [-3.035, 5.645, 6.957], [-3.032, -0.169, 6.967], [-6.072, -0.166, 6.978], [-7.594, -1.372, 7.055], [-1.513, -1.377, 7.056], [-4.553, -1.375, 7.058], [-6.07, -4.358, 7.828], [-3.023, 1.446, 7.83], [-6.081, 1.449, 7.845], [-4.546, 1.547, 8.834], [-1.505, 1.514, 8.855], [-4.566, -4.306, 8.867], [-7.601, -1.521, 8.987], [-4.548, -1.533, 8.992], [-4.543, 4.302, 8.987], [-6.074, -1.49, 10.035], [-3.033, 4.318, 10.05], [-3.026, -1.472, 10.039], [-4.546, 1.423, 10.751], [-3.031, 0.225, 10.745], [-6.067, 0.193, 10.766], [-1.514, 1.416, 10.786], [-7.593, 1.395, 10.8], [-6.07, -5.686, 10.935], [-6.097, -3.084, 11.016], [-6.026, 2.757, 11.046], [-3.038, 2.804, 11.135], [-4.567, 1.425, 12.803], [-1.533, 1.414, 12.793], [-4.529, -4.298, 12.787], [-3.219, -1.274, 12.907], [-5.933, -1.32, 12.974], [-5.963, 2.737, 13.541], [-6.191, -3.154, 13.611], [-3.051, 2.659, 13.78], [-4.562, -0.218, 13.996], [-7.57, -0.309, 13.968], [-1.59, -0.343, 13.979], [-7.551, -2.273, 15.071], [-4.647, 3.514, 15.084], [-6.084, -5.054, 15.048], [-6.133, 0.726, 15.115], [-3.021, 0.752, 15.124], [-3.05, 4.616, 16.244], [-4.643, 1.668, 16.297], [-1.454, 1.667, 16.262], [-6.161, -1.245, 16.463], [-4.586, -4.252, 16.453], [-3.006, -1.234, 16.475], [-7.634, -0.28, 17.667], [-6.097, 2.636, 17.672], [-1.546, -0.271, 17.675], [-6.125, -3.171, 17.694], [-4.578, -0.265, 17.693], [-4.584, -2.107, 18.873], [-6.19, -5.157, 18.875], [-6.021, 0.714, 18.884], [-4.658, 3.613, 19.021], [-7.551, -2.133, 19.04], [-3.077, 0.611, 19.059], [-3.056, -1.242, 20.257], [-1.523, 1.678, 20.23], [-6.096, -1.221, 20.255], [-4.608, 1.671, 20.26], [-3.064, 4.604, 20.243], [-3.047, 2.749, 21.421], [-4.649, -0.307, 21.482], [-1.459, -0.238, 21.48], [-6.167, -3.165, 21.599], [-6.013, 2.692, 21.617], [-7.613, -0.344, 21.651], [-7.613, -2.205, 22.808], [-6.071, 0.728, 22.808], [-4.569, 3.616, 22.836], [-6.106, -5.089, 22.82], [-4.579, -2.173, 22.834]]}}], "notes_on_the_results": {"notes": ["in cells 1 and 2 one or more of the contact's atoms have at least four O neighbours, as in their oxide, which the mixed layer's thickness can miss; the barrier is that of this reacted interface", "in cell 4 the two interfaces together hold much more O than the semiconductor's formula gives, as the search could add and remove atoms; a real contact with less O to draw on could have another barrier", "at electron barriers under 0.31 eV the Fermi level is inside r²SCAN's own conduction band, whose electrons may hold the barrier up", "a negative interface energy may mean that the two crystals gain by reacting, or may come from where a free chemical potential was put in its range. The barrier is that of the arrangements found, and another search could give a different one", "the search could add or remove atoms at the chemical potentials given, as if from a reservoir, and the interface energy includes what that gained; had the two crystals been their only source, with pure elements left over, the same cells would give 1.89 J/m², or less if those elements reacted in turn", "the valence edge is the highest level on the k-mesh, without spin–orbit coupling, so the gap and the hole barrier may be a little over this method's converged values"]}, "run_times": ["structure search with the learned potential PET-MAD, 5 runs (182 to 202 atoms): 866 to 1,143 s each on 16 vCPUs (AMD EPYC).", "r²SCAN relaxation, 4 runs (182 to 202 atoms): 203 to 518 s each on 16 vCPUs (AMD EPYC, Intel Xeon).", "r²SCAN single point (202 atoms): 1,283 s on 16 vCPUs (AMD EPYC).", "r²SCAN single point, 3 runs (182 to 202 atoms): 243 to 362 s each on 16 vCPUs (AMD EPYC, Intel Xeon)."]}